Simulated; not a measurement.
{"formula": "Cs3Pu3SbSe8", "space_group": "R-3m", "property": "relaxed structure and formation energy", "method": {"name": "r²SCAN+rVV10", "program": "dft", "known_error": "On compounds of Pa to Cm in our tests, with or without rVV10, it missed over 50 measured formation enthalpies by 0.07 to 0.08 eV per atom and 147 volumes by 2.2% on average."}, "notes": ["A learned potential took the relaxation's first steps, and DFT finished it. No distortion of lower symmetry was looked for, except any that an order of spins or orbitals brings, so the crystal may be unstable against one.", "The values with spin–orbit coupling rest on a further run, with no atom moved and the spins started along c. All the others leave it out. With Pa to Cm we haven't tested the coupling's effect on the formation energy against measurement, and it can differ much between functionals and between programs.", "The hull is built from a list of measured and predicted phases of these elements, in the same method. Most of those were relaxed by a learned potential and then loosely by DFT, which in a few left the potential's cell as it was.", "In our tests the cohesive energies of Th to Cm missed by up to 1 eV per atom.", "The density takes Pu's mass number as 244.", "The states at the Fermi level are averaged over about 0.1 eV.", "A label such as Se1 counts that element's sites, in the structure's order.", "The formation energy is relative to bcc Cs, distorted δ-Pu (not its usual form, antiferromagnetic in r²SCAN+rVV10, unlike the real metal), rhombohedral Sb and trigonal Se.", "Our list of phases has no other structure of this formula, so none was compared.", "A partly filled 5f shell has several states in r²SCAN, and a calculation can end in one that is up to 0.1 eV per atom above the lowest, with another gap and another ranking of the magnetic orders.", "The moments on plutonium are the spins alone, without the orbital moment, which opposes the spin and is usually as large or larger. The real moments on plutonium, and their order, may be quite different, or they may vanish. With five 5f electrons plutonium's real moment is about 1 μB at most, and with six it is zero, so a larger spin here doesn't mean a larger real moment.", "Plutonium has no stable isotope, so this crystal is radioactive.", "r²SCAN+rVV10 can give a metal moments that are too large, or that the real one lacks, and can choose the wrong order."], "caution": "Some of these results are doubtful; see the notes after them.", "values": {"formation_energy_eV_per_atom": -1.518, "energy_above_hull_meV_per_atom": 16, "cohesive_energy_eV_per_atom": 4.04, "band_gap_eV": 0.0, "states_at_fermi_level_per_eV_per_atom": 0.65, "unenhanced_sommerfeld_coefficient_mJ_per_K2_per_mol_of_atoms": 1.54, "density_g_per_cm3": 5.99, "volume_Å3_per_atom": 34.8, "magnetic_order": "ferromagnetic", "kind_of_order_is_decided_in_this_method": false, "net_moment_μB_per_formula_unit": 14.0, "formation_energy_with_spin_orbit_eV_per_atom": -1.51, "band_gap_with_spin_orbit_eV": 0.0, "states_at_fermi_level_with_spin_orbit_per_eV_per_atom": 0.76, "dimensions_of_bonding": 3, "is_polar": false, "nearest_neighbours_Å": {"Sb–Se": 2.88, "Pu–Se": 2.89, "Cs–Se": 3.58}, "neighbours": {"Cs": "6 Se (2 at 3.58 and 4 at 3.61 Å)", "Pu": "6 Se (4 at 2.89 and 2 at 2.91 Å) [PuSe₆ octahedron, angles 85 to 95°]", "Sb": "6 Se at 2.88 Å [SbSe₆ octahedron, angles 85 to 95°]", "Se1": "3 Pu at 2.91 Å and 3 Cs at 3.58 Å", "Se2": "1 Sb at 2.88 Å, 2 Pu at 2.89 Å and 2 Cs at 3.61 Å"}, "lowest_mixture_of_other_formulas": [{"formula": "CsPuSe2", "space_group": "P6_3/mmc", "share_of_atoms": 0.533, "formation_energy_eV_per_atom": -1.832, "structure_is_from": "Alexandria"}, {"formula": "CsSbSe2", "space_group": "P2_1/c", "share_of_atoms": 0.267, "formation_energy_eV_per_atom": -0.848, "structure_is_from": "the Materials Project"}, {"formula": "PuSe2", "space_group": "P2_1/c", "share_of_atoms": 0.2, "formation_energy_eV_per_atom": -1.658, "structure_is_by_analogy": true}], "energy_above_that_mixture_meV_per_atom": 16}, "structure": {"cell": {"a": 8.489, "c": 25.097}, "sites": [["Cs", "9d", 0.5, 0, 0.5], ["Pu", "9e", 0.5, 0, 0], ["Sb", "3a", 0, 0, 0], ["Se", "6c", 0, 0, 0.2709], ["Se", "18h", 0.167, 0.833, 0.6059]], "relaxed_in": "r²SCAN+rVV10", "before_relaxation": {"source": "a calculated one from the Alexandria database", "space_group": "R-3m", "cell": {"a": 8.546, "c": 25.301}, "sites": [["Cs", "9d", 0.5, 0, 0.5], ["Pu", "9e", 0.5, 0, 0], ["Sb", "3a", 0, 0, 0], ["Se", "6c", 0, 0, 0.2724], ["Se", "18h", 0.1655, 0.8345, 0.6066]]}}, "notes_on_the_results": {"notes": ["Another state ties with parallel spins, which are shown by convention.", "Through its 6 Se, Pu shares edges with 4 Pu and 2 Sb. Through its 6 Se, Sb shares edges with 6 Pu. That count leaves out Cs.", "The magnetic order is undecided, since the lowest states are too close to rank with confidence.", "Any gap is under 0.05 eV. Its Fermi level lies less than 0.1 eV below a gap of about 0.4 eV, with 1 hole between them for every 15 atoms. r²SCAN puts the filled 5f levels of plutonium too high and the empty ones too low, which can close a gap, and then makes its magnetic order unreliable."]}, "run_times": {"relaxation_and_ground_state": ["The learned potential PET-OMat, first guess at the structure, which DFT may not use (15 atoms): 8 s on 4 vCPUs (Intel Xeon).", "r²SCAN+rVV10 single point (15 atoms, 25 k-points, spin-polarised): 2.2 min on 4 vCPUs (Intel Xeon).", "r²SCAN+rVV10 single point, 8 runs (spin-polarised): from 37 s to 14 min (both of those: 15 atoms, 108 k-points, light settings) on 16 vCPUs, summing to 33 min.", "r²SCAN+rVV10 single point, 2 runs (spin-polarised, light settings): 23 min (30 atoms, 54 k-points) and 2.7 h (60 atoms, 64 k-points) on 32 vCPUs (Intel Xeon).", "r²SCAN+rVV10 relaxation (15 atoms, 108 k-points, spin-polarised, 5 steps): 1.8 min on 16 vCPUs (AMD EPYC).", "r²SCAN+rVV10 single point, with its SCF unconverged (60 atoms, 64 k-points, spin-polarised, light settings): 17 min on 32 vCPUs (Intel Xeon).", "r²SCAN+rVV10 single point with band energies, 2 runs (15 atoms, 200 k-points, spin-polarised): 2.1 min (bands at 24 k-points) and 3.6 min (bands at 65 k-points) on 16 vCPUs (Intel Xeon).", "r²SCAN+rVV10 single point with density of states (15 atoms, 50 k-points, 400-point k-mesh for the density of states, spin-polarised): 2.0 min on 16 vCPUs (Intel Xeon).", "r²SCAN+rVV10+SOC single point with density of states (15 atoms, 50 k-points, 400-point k-mesh for the density of states): 8.6 min on 16 vCPUs (Intel Xeon).", "Together these used 121 vCPU-hours."]}}